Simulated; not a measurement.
{"formula": "Sc5Mg4Ag", "space_group": "P4/mmm", "property": "magnetic moments under pressure", "method": {"name": "r²SCAN, from cells of slightly less and more volume with the shape and atoms relaxed, at 0 K", "program": "dft", "known_error": "In our tests of r²SCAN on three strongly magnetic metals, the net moment's fall with pressure was within 12% of the measured one in two of them, but three times too small in YFe₂, and in 29 crystals whose d ln m/d ln V was 1 or more, another meta-GGA found no magnetic order in half, and typically differed by a factor of two in the rest."}, "caution": "The crystal's structure or ground state is in some doubt; see the notes after the results.", "values": {"log_moment_slope_with_log_volume": 1.94, "hydrostatic_bulk_modulus_GPa": 56.1}, "structure": {"cell": {"a": 3.534, "c": 18.042}, "sites": [["Sc", "1a", 0, 0, 0], ["Sc", "2g", 0, 0, 0.2055], ["Sc", "2g", 0, 0, 0.4099], ["Mg", "2h", 0.5, 0.5, 0.1028], ["Mg", "2h", 0.5, 0.5, 0.306], ["Ag", "1d", 0.5, 0.5, 0.5]], "relaxed_in": "r²SCAN", "starting_structure": "a calculated one from the Alexandria database"}, "ground_state": {"method": "r²SCAN", "program": "dft", "energy_above_hull_meV_per_atom": 5, "magnetic_order": "ferrimagnetic", "kind_of_order_is_decided_in_this_method": false}, "notes_on_the_results": {"notes": ["With 2% less and more volume (steps of 0.02 in ln V), and the shape and atoms relaxed, in the same magnetic order, the pressure changes by +1.17 and −1.08 GPa, which is a bulk modulus of 56.1 GPa. Each 1% of volume changes a by 0.27% and c by 0.46%.", "The integral of the spin density's size, which is 0.12 μB per atom, changes by −3.86% when squeezed and by +3.90% when stretched, so d ln m/d ln V is 1.94. The net moment changes by −0.012 and +0.011 μB per formula unit.", "The remaining notes are on the crystal's structure and ground state.", "The magnetic order is undecided, since the lowest states are too close to rank with confidence. DFT often gives a metal weak moments that the real one lacks, so this one's may not be real."]}, "run_times": {"this_property": ["r²SCAN relaxation in a fixed cell, 7 runs (10 atoms, 392 k-points, spin-polarised): from 14 s (1 step) to 46 s (4 steps) on 16 vCPUs (AMD EPYC), summing to 3.3 min."]}}